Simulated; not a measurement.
{"formula": "Pb4ZrSb3O13", "space_group": "R3m", "property": "relaxed structure and formation energy", "method": {"name": "r²SCAN", "program": "dft", "known_error": "On oxides and halides in our tests, it missed measured formation enthalpies by 0.07 eV per atom and volumes by 1% on average. Its competing phases and elements may have used any of our builds. Put on one zero, their energies agreed within 0.13 meV per atom in nine of ten, but about one magnetic run in fifty ended in another state."}, "notes": ["A learned potential took the relaxation's first steps, and DFT finished it. No distortion of lower symmetry was looked for, except any that an order of spins or orbitals brings, so the crystal may be unstable against one.", "The values with spin–orbit coupling rest on a further run, with no atom moved. All the others leave it out. In our tests on four compounds of Pb, formation energies lay 0.12 eV per atom below measured enthalpies on average without the coupling, and 0.03 below with it.", "The hull is built from a list of measured and predicted phases of these elements, in the same method. Most of those were relaxed by a learned potential and then loosely by DFT, which in a few left the potential's cell as it was.", "In our tests the cohesive energies of 22 transition metals missed by 0.4 eV per atom on average, and a compound carries its elements' errors in proportion.", "Without spin–orbit coupling, which lowers free atoms of Tl, Pb, Bi and Po, the cohesive energy is too high.", "The states at the Fermi level are averaged over about 0.1 eV.", "A label such as Pb1 counts that element's sites, in the structure's order.", "Our list of phases has no other structure of this formula, so none was compared."], "structure": {"cell": {"a": 7.532, "c": 18.566}, "sites": [["Pb", "3a", 0, 0, 0], ["Pb", "9b", 0.1657, 0.8343, 0.8354], ["Zr", "3a", 0, 0, 0.5017], ["Sb", "9b", 0.1665, 0.8335, 0.3353], ["O", "3a", 0, 0, 0.1256], ["O", "9b", 0.1302, 0.8698, 0.6896], ["O", "9b", 0.1333, 0.8667, 0.4393], ["O", "9b", 0.1987, 0.8013, 0.2309], ["O", "9b", 0.2042, 0.7958, 0.9818]], "relaxed_in": "r²SCAN", "before_relaxation": {"source": "a guess, made by putting other elements into another crystal's structure, and relaxing or resizing it with learned potentials", "space_group": "R3m", "cell": {"a": 7.514, "c": 18.449}, "sites": [["Pb", "3a", 0, 0, 0], ["Pb", "9b", 0.1652, 0.8348, 0.8365], ["Zr", "3a", 0, 0, 0.5023], ["Sb", "9b", 0.1663, 0.8337, 0.3361], ["O", "3a", 0, 0, 0.1264], ["O", "9b", 0.1312, 0.8688, 0.691], ["O", "9b", 0.1338, 0.8662, 0.4404], ["O", "9b", 0.1974, 0.8026, 0.2311], ["O", "9b", 0.2036, 0.7964, 0.9819]]}}, "values": {"formation_energy_eV_per_atom": -1.787, "energy_above_hull_meV_per_atom": 17, "cohesive_energy_eV_per_atom": 4.72, "band_gap_eV": 0.0, "states_at_fermi_level_per_eV_per_atom": 0.13, "unenhanced_sommerfeld_coefficient_mJ_per_K2_per_mol_of_atoms": 0.32, "density_g_per_cm3": 8.16, "volume_Å3_per_atom": 14.48, "magnetic_order": "none", "formation_energy_with_spin_orbit_eV_per_atom": -1.726, "band_gap_with_spin_orbit_eV": 0.0, "states_at_fermi_level_with_spin_orbit_per_eV_per_atom": 0.14, "dimensions_of_bonding": 3, "is_polar": true, "nearest_neighbours_Å": {"Sb–O": 1.98, "Zr–O": 2.09, "Pb–O": 2.33}, "neighbours": {"Pb1 and Pb2": "7 O (1 at 2.33 and 6 at 2.68 to 2.76 Å)", "Zr": "6 O (3 at 2.09 and 3 at 2.11 Å) [ZrO₆ octahedron]", "Sb": "6 O (2 at 1.98, 2 at 2.01 and 2 at 2.02 Å) [SbO₆ octahedron, angles 87 to 94°]", "O1": "4 Pb at 2.33 Å", "O2 and O5": "2 Sb at 2.01 to 2.02 Å (138 to 139° apart) and 2 Pb at 2.68 to 2.76 Å", "O3 and O4": "1 Sb at 1.98 Å, 1 Zr at 2.09 to 2.11 Å (Sb–O–Zr 136°) and 2 Pb at 2.68 Å"}, "shortest_distances_of_other_pairs_Å": {"Pb–Pb": 3.74, "Sb–Sb": 3.76, "Pb–Zr": 3.77, "Pb–Sb": 3.77, "Zr–Sb": 3.78}, "lowest_mixture_of_other_formulas": [{"formula": "Pb4Zr2Sb2O13", "space_group": "Imm2", "share_of_atoms": 0.5, "formation_energy_eV_per_atom": -2.13, "structure_is_from": "the Materials Project"}, {"formula": "Pb14Sb10O39", "space_group": "Amm2", "share_of_atoms": 0.417, "formation_energy_eV_per_atom": -1.483, "structure_is_by_analogy": true}, {"formula": "Sb2O3", "space_group": "Fd-3m", "share_of_atoms": 0.059, "formation_energy_eV_per_atom": -1.406, "structure_is_from": "the Materials Project"}, {"formula": "PbSb2O6", "space_group": "P-31m", "share_of_atoms": 0.024, "formation_energy_eV_per_atom": -1.552, "structure_is_from": "the Materials Project"}], "energy_above_that_mixture_meV_per_atom": 17}, "notes_on_the_results": {"notes": ["Through its 7 O, Pb1 shares edges with 3 Pb and 6 Sb, and corners with 3 Pb. Through its 7 O, Pb2 shares edges with 3 Pb, 2 Zr and 4 Sb, and corners with 3 Pb. Through its 6 O, Zr shares edges with 6 Pb, and corners with 6 Sb. Through its 6 O, Sb shares edges with 6 Pb, and corners with 2 Zr and 4 Sb (Sb–O–Sb 138 to 139°).", "The formation energy is relative to fcc Pb, ω-Zr (lower in r²SCAN than its usual form), rhombohedral Sb and O₂ molecules.", "The relaxed crystal is itself among the listed phases, one built by analogy with a form of Pb₄ScSb₃O₁₃.", "No lower state came from starting with parallel spins.", "Its Fermi level lies about 1.3 eV above a gap of about 2.1 eV, with 1 electron between them for every 21 atoms."]}, "run_times": {"relaxation_and_ground_state": ["The learned potential PET-MAD, first guess at the structure, which DFT may not use (21 atoms): 12 s on 4 vCPUs (Intel Xeon).", "r²SCAN single point, 4 runs (21 atoms): from 16 s (4×4×4 k-mesh, light settings) to 38 s (4×4×4 k-mesh, spin-polarised, light settings) on 4 vCPUs (Intel Xeon), summing to 1.9 min.", "r²SCAN relaxation, 2 runs (21 atoms): 33 s (5×5×5 k-mesh, 7 steps) and 43 s (7×7×7 k-mesh, 3 steps) on 16 vCPUs (Intel Xeon).", "r²SCAN single point with band energies (21 atoms, 196 k-points, bands at 101 k-points): 19 s on 16 vCPUs (AMD EPYC).", "r²SCAN single point with density of states (21 atoms, 4×4×4 k-mesh, 8×8×8 k-mesh for the density of states): 26 s on 16 vCPUs (Intel Xeon).", "r²SCAN+SOC single point with density of states (21 atoms, 4×4×4 k-mesh, 8×8×8 k-mesh for the density of states): 89 s on 16 vCPUs (Intel Xeon).", "Together these used 65 vCPU-minutes."]}}